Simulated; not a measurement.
{"material": "amorphous SiO₂/largely crystalline HfO₂ with an oxide layer of 75% Th and 25% Sr", "family": "dipole layers between amorphous silica and largely crystalline hafnia", "design": {"dopant": "Sr", "codopant": "Th", "share": 75}, "added_cations_1e14_per_cm2": {"Sr": 1.81, "Th": 5.44}, "method": "Learned potentials made this structure. NEP89 quenched the two films, and PET-MAD relaxed them, and then, with every mass set to 25 u, melted the middle of the stack at 5000 K, held it at 3200 K for 4.5 ps, cooled it to 1400 K in 9 ps and then to 100 K, and relaxed it. r²SCAN at 500 eV (PAW, Γ point, dipole correction) then relaxed it for up to 12 steps, towards 0.12 eV/Å. Atoms tagged 0 stayed where the potentials put them, and those tagged 2 moved as one body. The undoped stacks' and crystalline oxides' values were calculated beforehand in the DFT code, with the same PAW files. A threshold shift is the vacuum step of a blank, which is the same stack with a layer of HfO₂, less this stack's.", "check_against_measurements": "This method missed its check: for six elements, differences between mean shifts were 0.32 V off, where 0.25 was allowed and predicting no change gives 0.44. That supports a large change's direction, and not its size. The other quantities are unchecked. Measured with Sr alone, in other stacks: the most negative of five caps of unknown dose (Kirsch et al., Applied Physics Letters, 2008), whose shifts were 0.25 to 0.6 V in size (Sivasubramani et al., VLSI Symposium 2007). No measured shift was compared for Th.", "limits": "There is no silicon channel, gate metal or fixed charge, and the layer was put at the interface by hand. The potentials have no explicit long-range electrostatics. PET-MAD's energies favour large dipoles more than r²SCAN's do, so it probably exaggerates differences between layers. The slab's free faces can set its gap. The melt's height is fixed by an assumed volume for each oxide, which the added thickness mostly repeats.", "note": "This is one small glass. Its step scatters from glass to glass by 0.6 to 1.2 V, depending on the layer, so only the mean of many is a prediction. A state's shares are as the DFT code divides it among the atoms, and another division would give other shares.", "zero_of_the_shifts": "The blank only adds HfO₂ to HfO₂, which should shift nothing, yet its vacuum step lies 0.26 ± 0.05 V from that of the stack with no layer, for an unknown cause. So the zero of these shifts is unsure by about that much, and those from the blank were mostly more negative than the measured ones.", "threshold_shift_of_all_cells_V": {"mean": -0.555, "standard_error": 0.072, "cells": 128, "mean_from_the_stack_with_no_layer": -0.291}, "r2SCAN": {"vacuum_step_hafnia_less_silica_eV": -0.573, "slab_gap_eV": 4.365, "highest_filled_state_shares": {"O": 0.94, "Si": 0.0, "Hf": 0.02, "Sr": 0.01, "Th": 0.03}, "lowest_empty_state_shares": {"O": 0.4, "Si": 0.0, "Hf": 0.6, "Sr": 0.0, "Th": 0.0}, "threshold_shift_V": -1.011, "largest_force_left_eV_per_angstrom": 0.078, "dopants": {"Sr": {"effective_coordination_number": 5.54, "oxygen_bond_angstrom": 2.558, "share_of_its_oxygens_on_Si": 0.45, "share_of_its_oxygens_on_Hf": 0.55}, "Th": {"effective_coordination_number": 5.24, "oxygen_bond_angstrom": 2.322, "share_of_its_oxygens_on_Si": 0.36, "share_of_its_oxygens_on_Hf": 0.54}}, "Si_O_Si_bridges": 44, "oxygens_on_one_Si": 8, "O_O_bonds": 0}, "structure_from_the_learned_potentials": {"cell_angstrom": [10.5, 10.5, 30.0], "elements": "O O Si O O O O Si O O O Si O O O Si O Si Si O O O O O O O Si O Si Si O O O Si O O Si O Si O Si O O O O Si O O Si O Si O O O O Si O O Si O O Si Si O O Si Si O Si Si O O O Hf O Hf O Hf Hf Hf Hf Hf O O O O O Hf O O O O O O O Hf O Hf O Hf O Hf O O Hf O Hf O Hf O O O Hf O O O O Hf O O O O O Hf O Hf Hf O O O Hf O Hf O O O O Hf O Hf O O O O O O Sr O Th O Th O O O Th Th O O O Th O Th O O O Sr", "tags": "0111011001111001111101001101100101010000011001100000110001111011000011011112221212222212111212112221222111221211112221221212112112111111222221211111111111111111111111", "positions_angstrom": [[8.967, 6.445, 8.474], [9.73, 0.213, 13.205], [1.247, 3.816, 12.269], [5.314, 9.629, 14.429], [9.405, 0.626, 8.36], [8.716, 4.746, 13.403], [9.214, 4.786, 10.619], [9.169, 3.607, 6.605], [5.308, 5.463, 5.646], [4.382, 4.793, 12.569], [7.72, 9.065, 12.61], [6.741, 8.112, 11.778], [4.599, 6.916, 9.992], [7.286, 8.563, 8.238], [1.901, 3.538, 7.887], [0.356, 0.986, 12.294], [8.169, 0.327, 10.525], [2.059, 4.357, 9.286], [9.547, 10.43, 9.787], [3.124, 9.34, 10.039], [4.008, 9.13, 7.727], [3.682, 4.632, 9.371], [6.119, 5.39, 8.079], [0.86, 5.498, 9.147], [5.359, 8.909, 11.346], [5.962, 0.964, 11.621], [3.455, 10.267, 8.722], [8.142, 2.619, 11.964], [3.958, 8.152, 10.848], [6.698, 5.622, 6.527], [3.082, 10.198, 5.565], [0.208, 0.507, 10.725], [2.336, 0.606, 7.898], [8.803, 9.457, 13.744], [7.866, 4.524, 6.18], [0.148, 2.604, 12.46], [9.377, 0.523, 6.733], [7.292, 7.122, 6.171], [1.704, 3.716, 6.284], [3.676, 7.601, 5.431], [1.979, 0.696, 6.304], [1.839, 0.561, 12.695], [4.078, 9.57, 20.91], [3.804, 6.419, 7.611], [4.608, 0.813, 9.245], [3.991, 3.212, 12.769], [6.521, 2.452, 9.851], [8.884, 2.026, 6.281], [8.414, 7.812, 9.148], [9.402, 3.874, 8.19], [4.685, 5.792, 8.802], [0.396, 0.261, 6.156], [1.646, 3.669, 10.679], [2.455, 3.27, 13.204], [2.661, 4.949, 5.721], [9.754, 5.168, 9.095], [0.123, 4.007, 5.923], [0.966, 5.331, 12.754], [7.357, 1.604, 11.004], [6.775, 4.739, 11.714], [7.577, 7.499, 10.526], [7.172, 8.71, 6.604], [8.332, 4.292, 11.91], [4.008, 2.538, 11.233], [8.358, 9.813, 6.235], [4.127, 9.036, 6.11], [3.829, 6.07, 6.028], [2.122, 2.226, 5.728], [5.85, 5.385, 12.892], [5.129, 1.77, 10.404], [5.762, 9.239, 5.938], [9.625, 8.822, 9.544], [2.561, 7.222, 20.165], [4.773, 2.176, 17.839], [4.018, 8.236, 17.175], [4.006, 9.429, 23.034], [0.504, 5.548, 24.514], [2.253, 1.592, 24.137], [2.532, 9.774, 16.724], [7.502, 4.185, 23.044], [5.819, 5.064, 20.216], [2.254, 6.845, 24.142], [9.244, 5.595, 22.562], [7.506, 7.993, 24.569], [9.242, 0.344, 22.551], [0.504, 7.991, 24.565], [7.284, 1.46, 19.815], [0.504, 4.182, 23.039], [6.305, 7.234, 16.053], [9.273, 4.609, 18.555], [9.682, 2.168, 19.326], [5.757, 8.315, 22.753], [3.977, 4.43, 20.878], [2.253, 5.594, 22.559], [9.316, 2.312, 16.772], [0.152, 6.755, 17.7], [7.501, 2.74, 24.567], [7.503, 9.431, 23.034], [9.25, 3.069, 22.75], [9.137, 5.368, 20.395], [9.253, 8.315, 22.75], [0.503, 9.43, 23.036], [7.498, 0.298, 24.508], [0.468, 4.57, 20.938], [8.066, 8.175, 19.205], [4.429, 1.304, 19.632], [9.25, 1.594, 24.136], [5.752, 3.068, 22.753], [2.375, 0.452, 20.348], [5.755, 5.597, 22.56], [2.58, 9.691, 18.824], [7.506, 4.353, 16.538], [7.97, 2.944, 18.146], [3.104, 7.97, 12.209], [4.005, 0.295, 24.507], [2.255, 3.065, 22.748], [0.504, 2.738, 24.56], [9.187, 0.566, 20.365], [5.751, 0.345, 22.549], [4.004, 7.99, 24.564], [7.643, 9.538, 20.938], [2.254, 8.315, 22.75], [5.991, 3.734, 18.724], [5.755, 6.844, 24.147], [10.461, 5.921, 15.892], [3.986, 8.214, 19.227], [5.752, 1.591, 24.137], [6.574, 1.669, 17.052], [9.824, 7.16, 19.668], [0.496, 0.297, 24.507], [5.91, 0.17, 20.416], [3.714, 3.638, 17.06], [2.248, 5.347, 20.345], [8.996, 9.91, 18.769], [1.92, 2.18, 19.538], [8.662, 7.528, 17.358], [7.501, 5.548, 24.524], [9.253, 6.845, 24.146], [4.001, 2.737, 24.566], [4.004, 4.182, 23.041], [2.251, 0.342, 22.554], [7.292, 6.538, 20.105], [4.004, 5.547, 24.516], [0.53, 10.234, 20.819], [3.04, 6.214, 15.23], [6.111, 4.98, 14.436], [7.188, 2.549, 14.747], [7.556, 4.172, 20.932], [8.204, 6.031, 15.343], [1.398, 0.938, 16.871], [6.043, 9.485, 16.405], [6.176, 6.972, 12.793], [9.72, 8.177, 14.159], [4.239, 0.452, 16.787], [3.82, 10.328, 13.157], [0.797, 2.949, 17.83], [6.002, 9.131, 18.953], [4.807, 6.301, 18.9], [1.476, 5.298, 18.436], [4.687, 5.702, 16.553], [1.003, 8.347, 16.945], [1.476, 7.09, 14.097], [7.999, 10.042, 15.043], [2.494, 9.262, 14.744], [4.794, 2.22, 13.738], [9.806, 10.304, 16.608]]}, "structure_after_r2SCAN": {"cell_angstrom": [10.5, 10.5, 30.0], "elements": "O O Si O O O O Si O O O Si O O O Si O Si Si O O O O O O O Si O Si Si O O O Si O O Si O Si O Si O O O O Si O O Si O Si O O O O Si O O Si O O Si Si O O Si Si O Si Si O O O Hf O Hf O Hf Hf Hf Hf Hf O O O O O Hf O O O O O O O Hf O Hf O Hf O Hf O O Hf O Hf O Hf O O O Hf O O O O Hf O O O O O Hf O Hf Hf O O O Hf O Hf O O O O Hf O Hf O O O O O O Sr O Th O Th O O O Th Th O O O Th O Th O O O Sr", "tags": "0111011001111001111101001101100101010000011001100000110001111011000011011112221212222212111212112221222111221211112221221212112112111111222221211111111111111111111111", "positions_angstrom": [[8.967, 6.445, 8.474], [10.217, -0.062, 12.976], [1.447, 3.697, 12.251], [5.863, 9.583, 14.288], [9.405, 0.626, 8.36], [9.018, 4.52, 13.339], [9.307, 4.76, 10.604], [9.169, 3.607, 6.605], [5.308, 5.463, 5.646], [4.603, 4.803, 12.682], [8.035, 8.914, 12.572], [6.903, 8.061, 11.823], [4.741, 6.938, 9.944], [7.286, 8.563, 8.238], [1.901, 3.538, 7.887], [0.753, 0.846, 12.097], [8.356, 0.207, 10.584], [2.056, 4.356, 9.283], [9.687, 10.371, 9.738], [3.243, 9.313, 10.043], [4.008, 9.13, 7.727], [3.664, 4.676, 9.381], [6.119, 5.39, 8.079], [0.86, 5.498, 9.147], [5.527, 8.873, 11.383], [6.096, 0.92, 11.516], [3.455, 10.267, 8.722], [8.332, 2.514, 11.854], [4.112, 8.148, 10.826], [6.698, 5.622, 6.527], [3.082, 10.198, 5.565], [0.452, 0.459, 10.52], [2.336, 0.606, 7.898], [9.245, 9.279, 13.586], [7.866, 4.524, 6.18], [0.413, 2.418, 12.446], [9.377, 0.523, 6.733], [7.292, 7.122, 6.171], [1.704, 3.716, 6.284], [3.676, 7.601, 5.431], [1.979, 0.696, 6.304], [2.272, 0.485, 12.388], [5.129, 9.414, 20.693], [3.804, 6.419, 7.611], [4.608, 0.813, 9.245], [4.243, 3.211, 12.726], [6.718, 2.32, 9.713], [8.884, 2.026, 6.281], [8.414, 7.812, 9.148], [9.402, 3.874, 8.19], [4.685, 5.792, 8.802], [0.396, 0.261, 6.156], [1.72, 3.563, 10.631], [2.7, 3.166, 13.144], [2.661, 4.949, 5.721], [9.754, 5.168, 9.095], [0.123, 4.007, 5.923], [1.214, 5.215, 12.706], [7.516, 1.507, 10.914], [6.953, 4.648, 11.752], [7.636, 7.443, 10.518], [7.172, 8.71, 6.604], [8.5, 4.178, 11.873], [4.307, 2.705, 11.14], [8.358, 9.813, 6.235], [4.127, 9.036, 6.11], [3.829, 6.07, 6.028], [2.122, 2.226, 5.728], [6.105, 5.322, 12.967], [5.285, 1.77, 10.314], [5.762, 9.239, 5.938], [9.693, 8.771, 9.464], [3.463, 7.112, 20.014], [5.614, 2.076, 17.72], [4.793, 8.085, 17.043], [5.086, 9.287, 22.79], [1.585, 5.406, 24.27], [3.333, 1.45, 23.893], [3.297, 9.618, 16.641], [8.582, 4.043, 22.8], [6.836, 4.931, 20.014], [3.335, 6.702, 23.898], [10.324, 5.453, 22.318], [8.586, 7.851, 24.325], [10.322, 0.202, 22.307], [1.584, 7.848, 24.32], [8.312, 1.293, 19.545], [1.584, 4.04, 22.795], [7.046, 7.122, 15.929], [10.298, 4.51, 18.289], [10.695, 2.073, 19.12], [6.837, 8.172, 22.509], [5.014, 4.266, 20.675], [3.333, 5.452, 22.314], [10.187, 2.134, 16.573], [1.02, 6.54, 17.496], [8.582, 2.598, 24.322], [8.584, 9.289, 22.79], [10.331, 2.926, 22.506], [10.169, 5.221, 20.163], [10.333, 8.172, 22.506], [1.583, 9.288, 22.791], [8.579, 0.156, 24.264], [1.538, 4.448, 20.664], [9.04, 8.045, 18.988], [5.442, 1.173, 19.524], [10.33, 1.452, 23.892], [6.832, 2.926, 22.508], [3.423, 0.407, 20.151], [6.836, 5.455, 22.316], [3.504, 9.576, 18.705], [8.354, 4.165, 16.373], [8.884, 2.789, 17.938], [3.281, 7.824, 12.148], [5.086, 0.153, 24.263], [3.336, 2.923, 22.503], [1.584, 2.596, 24.315], [10.252, 0.416, 20.094], [6.831, 0.203, 22.304], [5.085, 7.847, 24.32], [8.697, 9.399, 20.694], [3.334, 8.173, 22.506], [6.904, 3.578, 18.561], [6.836, 6.702, 23.903], [11.199, 5.793, 15.663], [4.89, 8.084, 19.099], [6.832, 1.449, 23.893], [7.381, 1.541, 16.891], [10.8, 7.022, 19.435], [1.576, 0.155, 24.263], [6.958, 0.019, 20.179], [4.526, 3.492, 16.901], [3.312, 5.212, 20.072], [10.053, 9.749, 18.517], [3.012, 2.086, 19.206], [9.507, 7.358, 17.158], [8.581, 5.406, 24.28], [10.333, 6.703, 23.902], [5.081, 2.595, 24.322], [5.084, 4.039, 22.797], [3.331, 0.2, 22.31], [8.301, 6.39, 19.874], [5.084, 5.405, 24.272], [1.582, 10.152, 20.596], [3.622, 6.176, 15.127], [6.506, 4.871, 14.46], [7.806, 2.498, 14.628], [8.608, 4.017, 20.678], [8.897, 5.928, 15.254], [2.19, 0.778, 16.709], [6.755, 9.375, 16.23], [6.365, 6.91, 12.818], [10.126, 7.982, 14.019], [4.999, 0.352, 16.69], [4.264, 10.403, 13.192], [1.721, 2.82, 17.57], [6.979, 8.988, 18.712], [5.666, 6.158, 18.803], [2.53, 5.232, 18.136], [5.254, 5.654, 16.427], [1.791, 8.192, 16.802], [2.016, 6.989, 13.978], [8.602, 9.985, 14.905], [2.998, 9.251, 14.646], [5.073, 2.186, 13.638], [10.618, 10.168, 16.26]]}, "run_times": ["melt and quench of 2 cells with the learned potential PET-MAD, 64 runs (166 atoms): 2,112 to 5,669 s each on 4 vCPUs (AMD EPYC, Intel Xeon).", "r²SCAN relaxation, 128 runs (166 atoms): 172 to 1,540 s each on 16 vCPUs (AMD EPYC, Intel Xeon).", "HSE06 single point, 4 runs (166 atoms): 456 to 964 s each on 16 vCPUs (AMD EPYC, Intel Xeon)."]}